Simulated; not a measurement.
{"kind": "the pinning of a ferroelectric domain wall by a point defect", "material": "HfO₂", "phase": "the polar orthorhombic phase (Pca2₁), with its long axis a, its polar and spacer layers of oxygen stacked along b, and its polar axis c. Its non-polar parent is taken as the cubic fluorite", "condition": "on its own relaxed lattice", "wall": "180° wall on (100), with the tetragonal pattern reversed and the polar layers in register", "domains": "B is A under the operation (a,b,−c) about a cation's site of the cubic fluorite. The tetragonal pattern is the oxygen columns' alternating shift along a.", "route": "As the wall moves, the threefold oxygens pass through the cations' plane, into the next tetrahedron along c.", "defect": "Sr in place of Hf paired with a vacancy of O, neutral", "site": "at (0, 0, 0) and (0.25, −0.25, 0.25) of the non-polar parent's cell. The oxygen's site has 3 cation neighbours in A and 3 in B", "method": "Plane-wave PAW DFT at 0 K, with no applied field and no zero-point energy, in our DFT code, whose builds are named with the runs below. The main method is r²SCAN+rVV10, on whose forces the structures were relaxed. The periodic cell has 192 sites and two walls, and is 42 Å long. Its vectors are held at the clean cell's, midway through a step. The defect repeats every 7.1 Å along the wall, one to 51 Å², and every energy is for that area. One wall was put at 6 places, 2.6 Å apart. At each, the defect began on its own site, wherever the switching had carried that, and its diffusion wasn't searched. Deep in a domain the defect lies 11.1 Å or more from either wall. Each time DFT relaxed it, the learned potential PET-MAD then relaxed 11 shaken copies, and DFT tried the lowest other forms that it found, and those from the wall's other places, if any. PET-MAD also relaxed up to 28 starts each time with one nearby oxygen moved by about 1 Å. DFT tried up to three low forms from those, and any like forms from the other places, short of a hop, which lowered none of the structures. Switching carries one part of the defect along, and a wall that leaves it behind wasn't calculated. A wall's stated distance leaves out any slide or lean of under a fifth of a step. At its lowest place, the host's moves and any empty site count from a clean cell whose wall lies only about there, which can shift them by 0.1 Å or more. A climbing elastic band joins each place to the next. It began on the clean wall's path, and on another too where PET-MAD found a lower one from other orders of the moving rows. The values in r²SCAN, PBEsol, LDA and HSE06 are single points on the main method's structures, stretched to each one's own lattice, which tend to agree better than separate relaxations would. Our DFT code's energies are on a shifted 2×2×1 k-mesh, at a cutoff of 540 eV (510 in HSE06). Its search for lower electronic states was on for each of those points, which were closed shells, without spin.", "numerical_checks": "For 55 cases in AlN, GaN and ZnO, a cell of 1.5 or 2 times the area, with longer columns, changed 54 bindings by 0.012 eV on average (7% of their mean size, and 0.15 eV at most, though some under 0.04 eV rose by half or more), and one by 0.22 eV, or 46% (GaN's N vacancy with a charge of +3, which took another form in the wider cell). But the barrier through the defect, less the clean wall's, fell in 46 of the 47 that have one, on average by about 100% of its mean size, and in nine enough to change its sign. For three defects in PbTiO₃, at 2.25 times the area, those two changes were 27% and 87%. For six at HfO₂'s Pbca wall, at twice the area, they were 7% and 104%, and for a charged vacancy the second changed sign. At another of HfO₂'s (010) walls three bindings fell by 8 to 38%, most for a charged vacancy that had held the wall partway through a step. So barriers, and such bindings, hold only for the cell that is named. Other walls of fluorites, and the niobates, hadn't been compared so. In 16 cases VASP's bindings on the same structures differed by 4% on average. Three times as many shaken copies changed none of 15 defects in AlN, HfO₂ and PbTiO₃ by over 1 meV, but shakes can miss a lower form altogether. Only fluorites can have had such starts, and the method says if they did. ", "series": ["The 180° wall on (100), with the tetragonal pattern reversed and the polar layers in register, moving so that the threefold oxygens pass through the cations' plane, into the next tetrahedron along c, in HfO₂, on its own relaxed lattice, with a defect at (0, 0, 0) and (0.25, −0.25, 0.25) of the non-polar parent's cell, in a supercell of 192 sites, changing the defect", "The 180° wall on (100), with the tetragonal pattern reversed and the polar layers in register, moving so that the threefold oxygens pass through the cations' plane, into the next tetrahedron along c, with Sr in place of a cation paired with a vacancy of O, neutral, at (0, 0, 0) and (0.25, −0.25, 0.25) of the non-polar parent's cell, in a supercell of 192 sites, changing the crystal"], "lab_check": "No measured wall energy, barrier or binding energy was found for HfO₂ or ZrO₂, so these values are unchecked. Of the first twelve 180° walls calculated in Hf₀.₅Zr₀.₅O₂, the main method's lowest is the one that is locally Pbca, which is the one that has been imaged (PMC8814215). That is a weak test, since earlier calculations agree. A preprint's line scans find more La at two of HfO₂'s walls than in the domains (arXiv:2603.15041), and our mark, set beforehand, was that La paired with a vacancy binds by over 0.05 eV at more than half of the walls. It does so at four of the six that were calculated, one of them by only 0.07 eV, and the other two give no binding, since the vacancy hops. That too is weak, as it tests only a sign, and our rule for telling a hop was settled after those runs.", "doubts": ["Some of these results are doubtful; see the notes after them."], "frame": "The wall lies in the xy plane, with the domain A above it and B below, and a step moves it upwards, so that B grows. From the non-polar parent, A's cations are shifted against its anions towards +x, and B's towards −x, and at a 90° wall both towards +z as well. A row is a line of atoms along x.", "meanings": "The binding energy is how far the lowest of the wall's places lies below the defect deep in the domain that it prefers. It's about zero or negative for a defect that repels the wall. It's counted from the named site, and another may be far lower even in a domain. The highest climb is the largest rise from any place to a later one as the wall passes, where steps beyond those calculated are taken to have the clean barrier.", "binding_energy_eV": {"r²SCAN+rVV10": 1.281, "r²SCAN": 1.35, "PBEsol": 1.216, "LDA": 1.193, "HSE06": 1.434}, "energy_deep_in_B_less_that_deep_in_A_eV": {"r²SCAN+rVV10": 0.009, "r²SCAN": 0.011, "PBEsol": 0.01, "LDA": 0.01, "HSE06": 0.013}, "clean_wall's_barrier_eV": {"r²SCAN+rVV10": 0.097, "r²SCAN": 0.09, "PBEsol": 0.103, "LDA": 0.124, "HSE06": 0.097}, "highest_climb_to_pass_the_defect_upwards_and_downwards_eV": {"r²SCAN+rVV10": [1.388, 1.418], "r²SCAN": [1.45, 1.47], "PBEsol": [1.329, 1.348], "LDA": [1.326, 1.351], "HSE06": [1.544, 1.556]}, "agreement": "The methods agree on the sign of the defect's binding energy to the wall, and span 17% of the largest value. The methods agree on the sign of the highest climb to pass the defect, in the harder direction, less the clean wall's barrier, and span 16% of the largest value.", "as_the_wall_passes": {"states": ["defect deep in A", "wall 7.2 Å below the pair's middle", "top of band 1", "wall 4.6 Å below the pair's middle", "top of band 2", "wall 1.4 Å above the pair's middle", "top of band 3", "wall 4.7 Å above the pair's middle", "defect deep in B"], "energies_eV": {"r²SCAN+rVV10": [0.0, 0.019, 0.136, 0.039, 0.101, -1.281, 0.027, 0.016, 0.009], "r²SCAN": [0.0, 0.019, 0.12, 0.035, 0.084, -1.35, -0.028, -0.049, 0.011], "PBEsol": [0.0, 0.018, 0.132, 0.039, 0.105, -1.216, 0.004, -0.012, 0.01], "LDA": [0.0, 0.018, 0.158, 0.044, 0.136, -1.193, 0.051, 0.041, 0.01], "HSE06": [0.0, 0.02, 0.122, 0.036, 0.09, -1.434, -0.056, -0.093, 0.013]}}, "in_r²SCAN+rVV10": {"clean_wall_energy_mJ_per_m2": 268, "single_domain": {"lattice_Å": {"a": 5.231, "b": 5.018, "c": 5.043}, "change_of_polarisation_as_the_wall_passes_by_Berry_phases_µC_per_cm2": 136.1}, "deep_in_A": {"Sr in place of Hf": {"distances_to_the_nearest_counter_ions_Å": [2.22, 2.26, 2.43, 2.43, 2.44, 2.47, 3.02, 3.23], "Bader_charge": 1.57}, "a vacancy of O": {"distances_of_the_nearest_counter_ions_from_the_empty_site_Å": [2.2, 2.23, 2.33, 3.31]}, "from_the_first_part_to_the_second_Å": [0.77, 0.88, 1.86], "furthest_move_of_a_host_atom": "O, by 0.44 Å"}, "deep_in_B": {"Sr in place of Hf": {"distances_to_the_nearest_counter_ions_Å": [2.22, 2.26, 2.43, 2.43, 2.44, 2.47, 3.01, 3.24], "Bader_charge": 1.57}, "a vacancy of O": {"distances_of_the_nearest_counter_ions_from_the_empty_site_Å": [2.21, 2.23, 2.32, 3.31]}, "from_the_first_part_to_the_second_Å": [-0.78, 0.88, 1.87], "furthest_move_of_a_host_atom": "O, by 0.45 Å"}, "at_the_lowest_of_the_wall's_places": {"Sr in place of Hf": {"distances_to_the_nearest_counter_ions_Å": [2.24, 2.29, 2.4, 2.4, 2.43, 2.52, 2.92, 3.06], "Bader_charge": 1.58}, "a vacancy of O": {"distances_of_the_nearest_counter_ions_from_the_empty_site_Å": [2.12, 2.18, 2.56, 3.0]}, "from_the_first_part_to_the_second_Å": [0.19, 0.79, 1.96], "furthest_move_of_a_host_atom": "O, by 0.53 Å"}}, "from_the_last_filled_level_to_the_first_empty_one_on_the_k-mesh_deep_in_A_deep_in_B_and_at_the_lowest_place_eV": {"r²SCAN+rVV10": [3.1, 3.21, 3.93], "HSE06": [4.22, 4.33, 5.05], "with_the_walls_and_no_defect": {"r²SCAN+rVV10": 4.75, "HSE06": 5.88}}, "structure_in_r²SCAN+rVV10": {"about": "The atoms within 3.9 Å of the first-named part of the defect at the lowest of the wall's places, in Å from it.", "atoms": ["Sr 0.000 0.000 0.000", "O -0.611 2.046 -0.681", "O 1.369 -1.102 -1.466", "O -1.363 -1.375 1.410", "O -1.310 -1.203 -1.614", "O 2.004 1.029 0.919", "O 1.342 -1.646 1.350", "O -2.773 0.782 0.471", "O 1.819 1.588 -1.882", "O -0.561 -3.286 -0.572", "Hf -2.471 -2.387 -0.247", "Hf 2.558 -2.340 -0.292", "Hf 2.544 -0.124 2.401", "O -0.613 0.921 -3.323", "Hf 0.077 -2.387 -2.565", "Hf -2.669 -0.045 2.336", "Hf -0.058 -2.387 2.683", "Hf -2.485 2.677 -0.292", "Hf 0.019 2.685 -2.494", "Hf 2.572 2.631 -0.247", "Hf -2.467 -0.076 -2.898", "Hf 2.527 -0.049 -2.880", "O -1.728 1.628 3.021", "O 1.215 3.446 1.243"]}, "notes_on_the_results": {"doubts": ["At 3 of its places the flat wall was no minimum, and all or part of it moved with no barrier."]}, "run_times": ["r²SCAN+rVV10 relaxation of the unit cell in our DFT code, with starts or steps proposed by the learned potential PET-MAD, and its Berry phases (12 atoms): 73 s on 8 vCPUs (AMD EPYC).", "r²SCAN+rVV10 relaxations and elastic bands of a clean wall in our DFT code, with starts or steps proposed by the learned potential PET-MAD (96 atoms): 1,931 s on 8 vCPUs (AMD EPYC).", "r²SCAN+rVV10 single points in our DFT code, with a search for lower electronic states (96 atoms): 954 s on 8 vCPUs (AMD EPYC).", "r²SCAN+rVV10 relaxations and elastic bands of the clean wall in the defect's cell, in our DFT code, with starts or steps proposed by the learned potential PET-MAD (192 atoms): 2,864 s on 32 vCPUs (AMD EPYC).", "r²SCAN+rVV10 relaxations of the defect with the wall at one place, in our DFT code, with starts or steps proposed by the learned potential PET-MAD, 8 runs (191 atoms): 250 to 730 s each on 16 vCPUs (Intel Xeon).", "r²SCAN+rVV10 relaxations in our DFT code, where the defect's forms at the wall's places differed, from each other's (191 atoms): 2,738 s on 16 vCPUs (AMD EPYC).", "a search by the learned potential PET-MAD for forms of the defect with one anion moved far, and r²SCAN+rVV10 relaxations in our DFT code of any low ones, 8 runs (191 atoms): 326 to 1,250 s each on 16 vCPUs (AMD EPYC, Intel Xeon).", "r²SCAN+rVV10 elastic bands of one step of the wall, in our DFT code, with starts or steps proposed by the learned potential PET-MAD, 3 runs (191 atoms): 2,483 to 4,905 s each on 16 vCPUs (Intel Xeon).", "r²SCAN+rVV10 elastic band in our DFT code, repeated with more images, with starts or steps proposed by the learned potential PET-MAD (191 atoms): 4,011 s on 16 vCPUs (Intel Xeon).", "r²SCAN+rVV10 single points in our DFT code, with a search for lower electronic states, 2 runs (191 to 192 atoms): 1,357 to 2,112 s each on 16 vCPUs (AMD EPYC, Intel Xeon).", "r²SCAN relaxation of the unit cell in our DFT code, with starts or steps proposed by the learned potential PET-MAD, and its Berry phases (12 atoms): 61 s on 8 vCPUs (AMD EPYC).", "r²SCAN single points in our DFT code, with a search for lower electronic states, 2 runs (191 to 192 atoms): 1,471 to 2,885 s each on 16 vCPUs (AMD EPYC).", "PBEsol relaxation of the unit cell in our DFT code, with starts or steps proposed by the learned potential PET-MAD, and its Berry phases (12 atoms): 63 s on 8 vCPUs (AMD EPYC).", "PBEsol single points in our DFT code, with a search for lower electronic states, 2 runs (191 to 192 atoms): 311 to 921 s each on 16 vCPUs (AMD EPYC, Intel Xeon).", "LDA relaxation of the unit cell in our DFT code, with starts or steps proposed by the learned potential PET-MAD, and its Berry phases (12 atoms): 55 s on 8 vCPUs (AMD EPYC).", "LDA single points in our DFT code, with a search for lower electronic states, 2 runs (191 to 192 atoms): 309 to 1,345 s each on 16 vCPUs (AMD EPYC).", "HSE06 relaxation of the unit cell in our DFT code, with starts or steps proposed by the learned potential PET-MAD (12 atoms): 63 s on 8 vCPUs (AMD EPYC).", "HSE06 single points in our DFT code, with a search for lower electronic states (192 atoms): 183 s on one H200.", "HSE06 single points in our DFT code, with a search for lower electronic states (191 atoms): 18,494 s on 32 vCPUs (Intel Xeon)."]}